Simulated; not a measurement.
{"formula": "LuRu3O9", "space_group": "P2_1/m", "property": "band gap and magnetic moments under pressure", "method": {"name": "r²SCAN, from cells of slightly less and more volume with the shape and atoms relaxed, at 0 K", "program": "dft", "known_error": "In our tests of r²SCAN on nine mostly stiff crystals without moments, the gap's dE/d ln V was on average 1.0 eV from the measured one and its dE/dP 7 meV per GPa, though a soft crystal's error per GPa can be many times that, and those tests say nothing of a magnet's slopes."}, "notes": ["The remaining notes are on the crystal's structure and ground state.", "r²SCAN can choose the wrong magnetic order, or give one to a crystal that really has none."], "caution": "Some of these results are doubtful; see the notes after them.", "structure": {"cell": {"a": 5.101, "b": 7.23, "c": 7.981, "beta": 94.18}, "sites": [["Lu", "2e", 0.0343, 0.25, 0.4319], ["Ru", "2a", 0, 0, 0], ["Ru", "4f", 0.4633, 0.0045, 0.6939], ["O", "2e", 0.11, 0.25, 0.9848], ["O", "2e", 0.3237, 0.25, 0.6601], ["O", "2e", 0.4065, 0.25, 0.305], ["O", "4f", 0.1467, 0.5676, 0.7864], ["O", "4f", 0.2552, 0.5437, 0.4694], ["O", "4f", 0.3222, 0.5603, 0.1203]], "relaxed_in": "r²SCAN", "starting_structure": "a guess, made by putting other elements into another crystal's structure, and relaxing or resizing it with learned potentials"}, "values": {"gap_slope_with_pressure_meV_per_GPa": 3.0, "gap_slope_with_log_volume_eV": -0.49, "least_direct_gap_slope_with_log_volume_eV": -0.81, "log_moment_slope_with_log_volume": 0.43, "hydrostatic_bulk_modulus_GPa": 163}, "ground_state": {"method": "r²SCAN", "program": "dft", "energy_above_hull_meV_per_atom": 0, "band_gap_eV": 0.39, "magnetic_order": "antiferromagnetic"}, "notes_on_the_results": {"notes": ["With 1% less and more volume (steps of 0.01 in ln V), and the shape and atoms relaxed, in the same magnetic order, the pressure changes by +1.66 and −1.59 GPa, which is a bulk modulus of 163 GPa. Each 1% of volume changes a by 0.34%, b by 0.32% and c by 0.35%, and the angles too.", "The r²SCAN gap changes by +5 meV when squeezed and by −5 meV when stretched, so dE/d ln V is −0.49 eV and dE/dP is 3.0 meV per GPa.", "The least direct gap changes by +8 meV when squeezed and by −8 meV when stretched, so its dE/d ln V is −0.81 eV and its dE/dP is 5.0 meV per GPa.", "The integral of the spin density's size, which is 0.45 μB per atom, changes by −0.44% when squeezed and by +0.43% when stretched, so d ln m/d ln V is 0.43.", "A slope of under 1 eV in the volume is within the method's error, so even its sign is unsure.", "The remaining notes are on the crystal's structure and ground state.", "Without a U, the gap in r²SCAN of a compound with moments on an open d shell can be several times too narrow.", "The ground state leaves out spin–orbit coupling, which is strong on Ru, and can change or remove the moments, and with them the order and any gap."]}, "run_times": {"this_property": ["r²SCAN relaxation in a fixed cell, 7 runs (52 atoms, 72 k-points, spin-polarised): from 71 s (1 step) to 2.1 min (5 steps) on 16 vCPUs (AMD EPYC), summing to 12 min.", "r²SCAN single point with band energies, 3 runs (52 atoms, 72 k-points, bands at 33 k-points, spin-polarised): 70 s to 1.8 min each on 16 vCPUs (AMD EPYC), summing to 4.2 min.", "Together these used 4.2 vCPU-hours."]}}